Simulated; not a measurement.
{"property": "binding energies and charge levels of a defect pair", "host": "β-Ga₂O₃", "formula": "Ga2O3", "space_group": "C2/m", "defect": "Hf on a site of Ga next to In on a site of Ga", "symbol": "Hf_Ga–In_Ga", "method": "The defects' values and the gaps are calculated by DFT, and not measured. The main ones are the hybrid HSE06's, with PBE0's and r²SCAN's beside them where those were obtained. The program is the DFT code, a plane-wave PAW code, at 420 eV, with one mean-value k-point in each supercell. In every functional the cell is held at r²SCAN's lattice, and the host's sites and the distances between them are r²SCAN's. At each charge r²SCAN relaxed many starts in the small cell (sites, bonds made or broken, spins and random moves), and the best of those in the main cell. HSE06 then relaxed the best few at the charges that might be stable, with further starts where a carrier might settle on one atom. PBE0, whose gap is wider, relaxed HSE06's lowest states again. Charged cells have Kumagai and Oba's correction (Phys. Rev. B 89, 195205), by our own code, with the static permittivity. Band edges are the perfect crystal's in the same functional, a hybrid's from a coarse mesh plus r²SCAN's change to a fine one, and they aren't shifted to the measured gap. As a check of the size, r²SCAN's lowest structures were relaxed again in the large cell. There is no spin–orbit coupling, dispersion term or vibrational energy. Each run's spin is collinear and fixed. Open shells with no net spin were tried only on dangling bonds in a covalent crystal, or where some moments had turned over by themselves. Holes on separate anions were mostly tried only with parallel spins, so their net spin is undecided.", "known_error": "Against 60 measured levels of pairs, most of them in Si and none a deep one in an oxide, this method's HSE06 missed by 0.09 eV on average and by at most 0.42, so close levels or spins may be in the wrong order, and 14 of the 60 came out metastable or at or beyond a band's edge. Against 18 measured binding energies HSE06 missed by 0.21 eV on average and by at most 0.74, nearly always binding too strongly. Other functionals' values weren't checked against measurements. Levels in wide-gap oxides and nitrides are probably less sure, since they move with the share of exact exchange. The large cell moved about 95% of r²SCAN's levels and bindings by 0.09 eV or less, though it tends to move a layered host's further. Searching 61 defects again, with three times the random moves, found a lower state in HSE06 for 5 of them, by 0.2 to 0.5 eV, and at 7 of 183 stable charges.", "definitions": "The two parts are nearest neighbours of their kinds of site, and an interstitial lies beside its partner or on an atom beside it. A binding energy is the separate parts' energy less the pair's, so it's positive where they attract. At a fixed charge the parts share it in the cheapest way that their counted states allow, which may leave a hole (h⁺) or an electron (e⁻) to the crystal. At a given Fermi level each has its own stable charge, and electrons come and go at that level. A neutral defect is the lowest of its neutral state and its charged ones with their carriers given to the crystal, at the band's edge or self-trapped. Each charge has the lowest sites, shape and spin that were found for it, so a level may join states on unlike sites. Levels are thermodynamic. Stable charges, structures and unlabelled values are HSE06's. A level at or just beyond an edge is of a localised state, and may lie inside the real gap, above all where HSE06's is too narrow. Another functional's values are for the same charges, from its own valence band, and may lie outside its own gap. They're left out where no such state was obtained in it, or its lowest isn't counted. A state isn't counted if a carrier has over 30% of its weight spread on the far half of the atoms, so shallow, hydrogen-like levels are missing, and such a donor or acceptor shows as charged across the gap. Nor is one in which the host breaks down at an extreme charge, by joining its anions with more holes than the parts bring or by further atoms leaving their sites, though most that have a milder charge's shape do count, as do most pairs with v_O at +2. Such states weren't searched in full. A state's energy is its cell's less the perfect cell's, with its electrons exchanged at the valence band's top and no reservoir for its atoms. Its nearest atoms are in Å from its middle. An atom's moment is the spin in its share of the cell, which can be a neighbour's dangling bond's. A small v is a vacancy.", "band_gap_eV": {"HSE06": 4.18, "PBE0": 4.9, "r2SCAN": 3.03}, "binding_energies": {"at_fixed_charge": [{"reaction": "Hf_Ga(+1) + In_Ga(0) → Hf_Ga–In_Ga(+1)", "binding_eV": {"HSE06": 0.0, "PBE0": 0.0, "r2SCAN": 0.0, "r2SCAN_in_the_large_cell": 0.02}}], "by_fermi_level_in_HSE06": [{"fermi_level": "the host's own trapped hole's", "reaction": "Hf_Ga(+1) + In_Ga(0) → Hf_Ga–In_Ga(+1)", "binding_eV": {"HSE06": 0.0}}, {"fermi_level": "mid-gap", "reaction": "Hf_Ga(+1) + In_Ga(0) → Hf_Ga–In_Ga(+1)", "binding_eV": {"HSE06": 0.0}}, {"fermi_level": "the conduction band's bottom", "reaction": "Hf_Ga(+1) + In_Ga(0) → Hf_Ga–In_Ga(+1)", "binding_eV": {"HSE06": 0.0}}], "between_neutral_defects_in_HSE06": {"binding_eV": {"HSE06": 0.0}, "with_their_carriers_in_the_crystal": ["Hf_Ga–In_Ga(+1)", "Hf_Ga(+1)"]}}, "stable_charges_in_HSE06": [1], "charge_transition_levels": [], "parts_alone": {"Hf_Ga": {"stable_charges_in_HSE06": [1], "charge_transition_levels": []}, "In_Ga": {"stable_charges_in_HSE06": [0], "charge_transition_levels": []}}, "states": [{"method": "HSE06", "charge": 1, "stable_for_fermi_levels_eV": [0.0, 4.18], "net_spin_μB": 0, "structure": "One Hf lies on a 6-fold site of Ga, with 6 O at 2.01 to 2.16 Å. One In lies on a 6-fold site of Ga, with 6 O at 2.06 to 2.23 Å. Those two atoms are 3.26 Å apart.", "energy_eV": {"HSE06": -13762.481}, "of_which_Kumagai_Oba_correction_eV": 0.374, "nearest_atoms": ["Hf -0.90 -0.78 -1.12", "In 0.90 0.78 1.12", "O -0.54 -2.39 -2.27", "O -0.52 0.84 -2.26", "O -2.90 -0.77 -1.41", "O 2.93 0.75 1.43", "O 0.46 2.44 2.28", "O 0.48 -0.91 2.27", "O 1.08 -0.85 -0.40", "O -1.14 0.78 0.34", "O -1.04 -2.32 0.38", "O 0.99 2.36 -0.41"]}], "search": {"charges_tried": [-1, 0, 1], "r2SCAN_relaxations_in_the_small_cell": 206, "r2SCAN_relaxations_in_the_main_cell": 10, "HSE06_relaxations": 1}, "host_crystal": {"lattice": "relaxed in r²SCAN", "primitive_cell_Å": ["0.0000 3.0389 0.0000", "-1.3883 0.0000 5.6397", "6.1273 -1.5195 0.0024"], "atoms_Å": ["Ga 0.7000 0.0000 1.6630", "Ga 4.0390 1.5195 3.9792", "Ga 3.9246 0.0000 1.0480", "Ga 0.8144 1.5195 4.5941", "O 1.1667 0.0000 3.4363", "O 3.5723 1.5195 2.2059", "O 2.0360 0.0000 0.3591", "O 2.7030 1.5195 5.2830", "O 5.0319 0.0000 4.2674", "O -0.2929 1.5195 1.3748"], "static_permittivity_in_r2SCAN_xx_yy_zz": [10.2, 10.4, 12.2], "supercells": {"small": {"atoms": 80, "nearest_image_Å": 9.5}, "main": {"atoms": 170, "nearest_image_Å": 12.6, "matrix": [[-2, -2, -1], [-4, 1, 0], [1, -1, -2]], "k_point": [0.23, -0.188, -0.083]}, "large": {"atoms": 340, "nearest_image_Å": 16.3}}}, "notes_on_the_results": {"notes_with_values_in_HSE06_unless_they_name_another_method": ["In HSE06 the host traps a hole by itself, 0.24 eV from the band's edge, so a further one that a defect holds no more than 0.05 eV deeper isn't counted."]}, "run_times": ["search of many r²SCAN relaxations, four at a time, in the small cell, 6 runs (80 atoms): 779 to 1,359 s each on 16 vCPUs (AMD EPYC).", "r²SCAN relaxation, in the main cell, 11 runs: 52 to 186 s each on 8 vCPUs (AMD EPYC, Intel Xeon).", "HSE06 band edges, in the primitive cell (10 atoms): 16 s on 32 vCPUs (AMD EPYC).", "r²SCAN band edges, in the primitive cell, 2 runs (10 atoms): 4 to 44 s each on 32 vCPUs (AMD EPYC).", "HSE06 relaxation, in the main cell, 2 runs: 7 s each on one H100.", "r²SCAN relaxation, in the large cell: 58 s on 32 vCPUs (AMD EPYC).", "r²SCAN relaxation, in the large cell: 6 s on one H100.", "PBE0 relaxation, in the main cell, 2 runs: 6 to 7 s each on one H100.", "PBE0 band edges, in the primitive cell (10 atoms): 13 s on 32 vCPUs (AMD EPYC)."]}